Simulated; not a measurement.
{"material": "amorphous Mg₀.₇In₀.₃O₁.₁₅ on Ge", "family": "amorphous insulators on silicon, germanium and other cubic channels", "design": {"channel": "Ge", "host": "Mg", "guest": "In", "share": 0.3, "nitrogen": 0}, "what": "one periodic stack of amorphous Mg₀.₇In₀.₃O₁.₁₅ and Ge(001), with two interfaces", "formula": "In22Mg51Ge88O100", "method": "A stack is periodic, with two abrupt interfaces on Ge(001), and has no native oxide, interlayer, hydrogen or fixed charge. The insulator has just enough extra anions to take the electrons of the faces' cut bonds. The insulator was melted and quenched between the faces by the learned potential PET-MAD, with every mass set to 25 u, under restraints that keep the channel whole, its back bonds free of anions, the anions apart and the film unpolarised. Then r²SCAN relaxed it for up to about eight steps at one k-point, with the channel's inner planes held, and lined up the two sides by the potentials at their atoms. The insulator's edges are medians over 6 cells of the glass alone, which PET-MAD quenched and r²SCAN relaxed. They are from PBE0 with 1/ε∞ of exact exchange, in one snapshot of PET-MAD's zero-point and 300 K vibrations. The channel's edges are HSE06's at r²SCAN's lattice, with the valence edge raised as spin–orbit coupling raises r²SCAN's. The code is our DFT code, but for the channel's lattice and spin–orbit shift and the glass's ε∞, which are VASP's.", "check_against_measurements": {"summary": "This method failed its check, against internal photoemission from one group on 12 channels and photoemission from seven groups on silicon. Between channels, a change in the insulator's conduction edge over the channel's valence edge was 0.68 eV off (root mean square), where 0.5 was allowed and predicting no change gives 0.70. A change of insulator was 0.69 eV off for electrons, against 0.64, and 0.87 for holes, against 0.92. Without silica, both were about twice as far off as predicting no change. Against internal photoemission, the conduction edges of insulators other than silica lay 0.5 eV too low on silicon, on average, and 0.5 eV too high on germanium. Barriers for holes were 0.7 eV too high on average, and Al₂O₃'s and HfO₂'s on silicon 0.9 to 2.3 eV too high. Nine of the alloy channels weren't compared, SiGe among them. The channel's gap, which the barrier for electrons subtracts, is unchecked, as are the density, the permittivity and the bonds.", "properties": {}}, "caveats": ["The potential feels no long-range field, and it sets where the ions near the interface end up, and so the interface's dipole. Melting eight pairs again in r²SCAN moved their mean barriers by up to 0.7 eV, and the standard errors leave that out.", "A stack has a gap if r²SCAN gives it over 0.3 eV at its one k-point. The others are averaged in, and the mean is unsound if they are the majority.", "By our own rule, a cell is partly crystallised if its cations' strongest Bragg peak is over half a perfect crystal's. Glassy ones have 0.15 to 0.4 of it, and some lie between.", "The hybrid's gaps of these glasses can miss those of real films by about 2 eV either way. Silica's is 9.9 eV against a measured 8.9 (Afanas'ev and Stesmans, 2000)."], "this_stack": {"electron_barrier_ev": -0.243, "hole_barrier_ev": 3.672, "r2scan_gap_at_one_k_point_ev": 0.018}, "mean_of_all_stacks": {"electron_barrier_ev": 0.277, "hole_barrier_ev": 3.152, "percent_with_a_gap": 80.0}, "partly_crystallised": false, "strongest_bragg_peak_of_the_cations": 0.18, "mean_atom_of_the_channel_faces": {"bonds_to_insulator_anions": 2.25, "bonds_to_insulator_cations": 0.5, "bonds_along_the_face": 0.0, "share_with_under_four_bonds": 0.0}, "largest_force_left_ev_angstrom": 0.13, "quench_ps": 14.4, "structure_from_learned_potential": {"lattice_angstrom": [[11.361, 0.0, 0.0], [0.0, 11.361, 0.0], [0.0, 0.0, 33.279]], "sites_fractional": [["Ge", 0.0285, 0.0183, 0.4293], ["Ge", 0.2355, 0.276, 0.4346], ["Ge", 0.0109, 0.5515, 0.4249], ["Ge", 0.2655, 0.7631, 0.4238], ["Ge", 0.4821, 0.9918, 0.4191], ["Ge", 0.7667, 0.2537, 0.4372], ["Ge", 0.4787, 0.4816, 0.4317], ["Ge", 0.7342, 0.7531, 0.4398], ["Ge", 0.1216, 0.3949, 0.386], ["Ge", 0.3589, 0.1431, 0.3874], ["Ge", 0.1272, 0.8785, 0.3837], ["Ge", 0.3802, 0.6207, 0.3839], ["Ge", 0.627, 0.3693, 0.3911], ["Ge", 0.8833, 0.1317, 0.3879], ["Ge", 0.6372, 0.8783, 0.3832], ["Ge", 0.8517, 0.638, 0.3855], ["Ge", 0.0035, 0.2574, 0.3437], ["Ge", 0.2515, 0.0059, 0.342], ["Ge", 0.9948, 0.7507, 0.3431], ["Ge", 0.253, 0.5019, 0.3413], ["Ge", 0.4996, 0.2518, 0.3445], ["Ge", 0.7569, 0.0076, 0.3426], ["Ge", 0.5052, 0.7532, 0.3423], ["Ge", 0.7444, 0.4962, 0.344], ["Ge", 0.125, 0.125, 0.2987], ["Ge", 0.375, 0.375, 0.2987], ["Ge", 0.125, 0.625, 0.2987], ["Ge", 0.375, 0.875, 0.2987], ["Ge", 0.625, 0.125, 0.2987], ["Ge", 0.875, 0.375, 0.2987], ["Ge", 0.625, 0.625, 0.2987], ["Ge", 0.875, 0.875, 0.2987], ["Ge", 0.0, 0.0, 0.256], ["Ge", 0.25, 0.25, 0.256], ["Ge", 0.0, 0.5, 0.256], ["Ge", 0.25, 0.75, 0.256], ["Ge", 0.5, 0.0, 0.256], ["Ge", 0.75, 0.25, 0.256], ["Ge", 0.5, 0.5, 0.256], ["Ge", 0.75, 0.75, 0.256], ["Ge", 0.125, 0.375, 0.2134], ["Ge", 0.375, 0.125, 0.2134], ["Ge", 0.125, 0.875, 0.2134], ["Ge", 0.375, 0.625, 0.2134], ["Ge", 0.625, 0.375, 0.2134], ["Ge", 0.875, 0.125, 0.2134], ["Ge", 0.625, 0.875, 0.2134], ["Ge", 0.875, 0.625, 0.2134], ["Ge", 0.0, 0.25, 0.1707], ["Ge", 0.25, 0.0, 0.1707], ["Ge", 0.0, 0.75, 0.1707], ["Ge", 0.25, 0.5, 0.1707], ["Ge", 0.5, 0.25, 0.1707], ["Ge", 0.75, 0.0, 0.1707], ["Ge", 0.5, 0.75, 0.1707], ["Ge", 0.75, 0.5, 0.1707], ["Ge", 0.125, 0.125, 0.128], ["Ge", 0.375, 0.375, 0.128], ["Ge", 0.125, 0.625, 0.128], ["Ge", 0.375, 0.875, 0.128], ["Ge", 0.625, 0.125, 0.128], ["Ge", 0.875, 0.375, 0.128], ["Ge", 0.625, 0.625, 0.128], ["Ge", 0.875, 0.875, 0.128], ["Ge", 0.0114, 0.9941, 0.0842], ["Ge", 0.2529, 0.2476, 0.0845], ["Ge", 0.0098, 0.4976, 0.0833], ["Ge", 0.2591, 0.7425, 0.0852], ["Ge", 0.509, 0.9964, 0.0864], ["Ge", 0.7543, 0.2485, 0.0849], ["Ge", 0.5036, 0.5005, 0.0831], ["Ge", 0.7541, 0.7469, 0.0854], ["Ge", 0.1435, 0.3764, 0.0378], ["Ge", 0.3884, 0.1245, 0.0457], ["Ge", 0.145, 0.8712, 0.0409], ["Ge", 0.3618, 0.6065, 0.0393], ["Ge", 0.6413, 0.3791, 0.0404], ["Ge", 0.8886, 0.1276, 0.045], ["Ge", 0.6342, 0.8745, 0.0428], ["Ge", 0.8837, 0.6259, 0.043], ["Ge", 0.9921, 0.2679, 0.001], ["Ge", 0.2973, 0.9811, 0.0011], ["Ge", 0.9999, 0.7583, 0.0005], ["Ge", 0.2794, 0.4215, 0.9785], ["Ge", 0.5019, 0.2569, 0.0025], ["Ge", 0.7882, 0.9842, 0.0032], ["Ge", 0.49, 0.7555, 0.0057], ["Ge", 0.7808, 0.495, 0.996], ["O", 0.7716, 0.5569, 0.9476], ["O", 0.8708, 0.4412, 0.6384], ["In", 0.2842, 0.467, 0.6029], ["In", 0.0206, 0.1473, 0.7576], ["O", 0.9421, 0.7352, 0.7778], ["Mg", 0.5761, 0.4402, 0.7486], ["O", 0.6308, 0.4571, 0.6144], ["Mg", 0.4888, 0.8493, 0.9237], ["O", 0.2816, 0.5516, 0.9509], ["O", 0.6726, 0.6512, 0.6841], ["O", 0.3661, 0.3749, 0.4446], ["O", 0.4941, 0.509, 0.4842], ["Mg", 0.126, 0.8946, 0.5472], ["Mg", 0.5096, 0.2057, 0.8121], ["O", 0.1512, 0.5859, 0.6223], ["O", 0.0179, 0.4684, 0.9089], ["O", 0.1209, 0.1406, 0.4459], ["Mg", 0.1921, 0.9817, 0.9089], ["In", 0.7811, 0.5696, 0.5902], ["In", 0.2888, 0.7584, 0.8548], ["O", 0.9608, 0.6482, 0.8544], ["Mg", 0.9801, 0.8223, 0.8505], ["Mg", 0.5483, 0.6298, 0.8423], ["Mg", 0.8263, 0.01, 0.4987], ["O", 0.9124, 0.4369, 0.8062], ["O", 0.2014, 0.0557, 0.5451], ["O", 0.7055, 0.4995, 0.5372], ["Mg", 0.8945, 0.3338, 0.9237], ["O", 0.3442, 0.9041, 0.8875], ["O", 0.8018, 0.6587, 0.4803], ["O", 0.496, 0.9908, 0.4725], ["Mg", 0.1388, 0.6503, 0.4914], ["O", 0.0289, 0.9419, 0.8917], ["Mg", 0.6144, 0.6221, 0.5039], ["O", 0.8341, 0.9428, 0.8307], ["In", 0.0649, 0.4886, 0.8447], ["O", 0.1516, 0.443, 0.6941], ["Mg", 0.0333, 0.0972, 0.8614], ["Mg", 0.9599, 0.7603, 0.7184], ["Mg", 0.3267, 0.4297, 0.7013], ["In", 0.3433, 0.9124, 0.608], ["Mg", 0.319, 0.4656, 0.8912], ["O", 0.2125, 0.5486, 0.5337], ["Mg", 0.5238, 0.848, 0.7963], ["O", 0.7118, 0.5509, 0.7603], ["O", 0.0634, 0.823, 0.6732], ["O", 0.067, 0.6961, 0.4402], ["O", 0.2138, 0.3723, 0.8521], ["O", 0.0955, 0.2889, 0.557], ["O", 0.5023, 0.7452, 0.5298], ["Mg", 0.892, 0.9101, 0.9275], ["O", 0.1492, 0.5195, 0.787], ["Mg", 0.723, 0.0762, 0.8186], ["O", 0.4246, 0.392, 0.9949], ["Mg", 0.0071, 0.5455, 0.6553], ["O", 0.6862, 0.3915, 0.7013], ["O", 0.9288, 0.6686, 0.6127], ["O", 0.2503, 0.302, 0.6276], ["O", 0.0235, 0.7019, 0.9515], ["O", 0.8042, 0.9703, 0.6287], ["Mg", 0.0915, 0.2841, 0.6775], ["O", 0.9566, 0.248, 0.8732], ["Mg", 0.0608, 0.6314, 0.5712], ["O", 0.4231, 0.1766, 0.8665], ["O", 0.2192, 0.708, 0.734], ["O", 0.5138, 0.9559, 0.5985], ["O", 0.5607, 0.754, 0.8811], ["Mg", 0.2997, 0.1671, 0.7419], ["In", 0.9414, 0.8438, 0.6243], ["Mg", 0.3428, 0.1777, 0.9218], ["Mg", 0.1166, 0.2913, 0.905], ["O", 0.0112, 0.2008, 0.6304], ["O", 0.8833, 0.3782, 0.9849], ["O", 0.4029, 0.8746, 0.9813], ["O", 0.2712, 0.0587, 0.6389], ["Mg", 0.4217, 0.9039, 0.7106], ["In", 0.5534, 0.6088, 0.6403], ["O", 0.2048, 0.307, 0.4878], ["O", 0.9518, 0.4901, 0.5548], ["O", 0.3896, 0.8628, 0.4232], ["In", 0.6539, 0.1371, 0.9219], ["O", 0.6536, 0.7054, 0.5989], ["O", 0.9011, 0.8784, 0.9867], ["O", 0.5543, 0.2037, 0.638], ["O", 0.0178, 0.5061, 0.4766], ["In", 0.6692, 0.727, 0.741], ["Mg", 0.3024, 0.423, 0.7985], ["O", 0.2166, 0.6078, 0.8758], ["O", 0.5546, 0.0146, 0.8113], ["O", 0.0443, 0.7493, 0.5279], ["O", 0.0057, 0.969, 0.4808], ["Mg", 0.9427, 0.7842, 0.4815], ["O", 0.7991, 0.8586, 0.7236], ["Mg", 0.1128, 0.689, 0.782], ["In", 0.7278, 0.9815, 0.6839], ["Mg", 0.6029, 0.841, 0.5653], ["Mg", 0.0976, 0.4187, 0.5186], ["Mg", 0.8509, 0.5033, 0.5007], ["O", 0.6004, 0.9808, 0.8972], ["O", 0.1494, 0.1528, 0.7105], ["Mg", 0.341, 0.6869, 0.5364], ["O", 0.7186, 0.3062, 0.9201], ["O", 0.6733, 0.7557, 0.8056], ["O", 0.3224, 0.84, 0.6666], ["In", 0.7887, 0.2798, 0.741], ["O", 0.5552, 0.0057, 0.7014], ["O", 0.7862, 0.2297, 0.5933], ["O", 0.9477, 0.5887, 0.7082], ["Mg", 0.378, 0.202, 0.6456], ["O", 0.7044, 0.5515, 0.8611], ["In", 0.6242, 0.3891, 0.8748], ["Mg", 0.5873, 0.092, 0.5036], ["O", 0.7826, 0.0378, 0.9528], ["O", 0.6873, 0.99, 0.5413], ["O", 0.5897, 0.7165, 0.4537], ["Mg", 0.8525, 0.2901, 0.8306], ["Mg", 0.9015, 0.0869, 0.5942], ["O", 0.8503, 0.1627, 0.7859], ["Mg", 0.3491, 0.4219, 0.5049], ["O", 0.021, 0.2297, 0.9517], ["O", 0.1483, 0.8215, 0.8195], ["In", 0.0861, 0.1508, 0.5087], ["O", 0.0275, 0.9587, 0.7467], ["O", 0.3486, 0.2529, 0.7893], ["Mg", 0.7715, 0.244, 0.5237], ["Mg", 0.5751, 0.3989, 0.5597], ["O", 0.4948, 0.7823, 0.7415], ["In", 0.1689, 0.971, 0.6918], ["Mg", 0.0413, 0.4663, 0.7419], ["In", 0.8216, 0.6037, 0.8117], ["Mg", 0.4664, 0.0142, 0.8627], ["Mg", 0.9011, 0.6244, 0.9112], ["O", 0.4099, 0.4388, 0.5608], ["O", 0.2883, 0.7348, 0.4778], ["O", 0.7473, 0.1656, 0.6919], ["O", 0.8086, 0.7779, 0.9027], ["In", 0.949, 0.3372, 0.5916], ["O", 0.3905, 0.2592, 0.701], ["O", 0.1883, 0.1394, 0.8867], ["O", 0.1267, 0.1076, 0.8075], ["In", 0.2282, 0.6823, 0.6721], ["O", 0.82, 0.3461, 0.4766], ["Mg", 0.374, 0.6636, 0.7573], ["O", 0.0265, 0.9647, 0.5904], ["In", 0.1639, 0.1534, 0.5967], ["O", 0.5973, 0.2295, 0.5411], ["O", 0.2604, 0.0514, 0.9567], ["O", 0.2959, 0.9872, 0.741], ["O", 0.4136, 0.7148, 0.8127], ["O", 0.724, 0.1405, 0.4726], ["In", 0.5593, 0.1877, 0.7065], ["O", 0.4674, 0.4722, 0.859], ["O", 0.4088, 0.4933, 0.7512], ["O", 0.2703, 0.3318, 0.9337], ["In", 0.6223, 0.103, 0.5888], ["Mg", 0.2603, 0.2048, 0.8382], ["O", 0.5015, 0.1833, 0.9549], ["O", 0.5635, 0.7275, 0.9609], ["Mg", 0.6702, 0.6736, 0.9194], ["Mg", 0.7024, 0.8495, 0.8621], ["O", 0.2571, 0.7989, 0.5719], ["O", 0.6031, 0.2674, 0.7622], ["O", 0.6783, 0.2387, 0.8403], ["Mg", 0.7858, 0.5332, 0.7019], ["O", 0.8059, 0.8769, 0.4615], ["Mg", 0.881, 0.8987, 0.7761], ["Mg", 0.464, 0.816, 0.477], ["O", 0.3787, 0.5543, 0.6562], ["Mg", 0.1345, 0.594, 0.9276], ["In", 0.7154, 0.317, 0.6443], ["O", 0.9675, 0.3077, 0.7273], ["Mg", 0.1717, 0.9533, 0.7831], ["O", 0.9104, 0.1366, 0.533]]}, "structure_after_r2scan": {"lattice_angstrom": [[11.361, 0.0, 0.0], [0.0, 11.361, 0.0], [0.0, 0.0, 33.279]], "sites_fractional": [["Ge", 0.0295, 0.0167, 0.4253], ["Ge", 0.2298, 0.2722, 0.4346], ["Ge", 0.0063, 0.5441, 0.4244], ["Ge", 0.2496, 0.7474, 0.4246], ["Ge", 0.4636, 0.9814, 0.4182], ["Ge", 0.7529, 0.2486, 0.4364], ["Ge", 0.4757, 0.4694, 0.4269], ["Ge", 0.725, 0.7463, 0.4374], ["Ge", 0.119, 0.3909, 0.3855], ["Ge", 0.3517, 0.1381, 0.3863], ["Ge", 0.1275, 0.8741, 0.3822], ["Ge", 0.3726, 0.6148, 0.3841], ["Ge", 0.6266, 0.3661, 0.3883], ["Ge", 0.876, 0.1282, 0.3886], ["Ge", 0.6256, 0.8783, 0.3826], ["Ge", 0.8502, 0.6347, 0.3847], ["Ge", 0.9987, 0.2533, 0.3437], ["Ge", 0.2498, 0.0016, 0.3406], ["Ge", 0.9929, 0.7486, 0.3424], ["Ge", 0.2498, 0.4984, 0.3403], ["Ge", 0.4962, 0.247, 0.3437], ["Ge", 0.752, 0.0038, 0.3423], ["Ge", 0.4993, 0.7482, 0.3424], ["Ge", 0.7446, 0.4946, 0.3424], ["Ge", 0.125, 0.125, 0.2987], ["Ge", 0.375, 0.375, 0.2987], ["Ge", 0.125, 0.625, 0.2987], ["Ge", 0.375, 0.875, 0.2987], ["Ge", 0.625, 0.125, 0.2987], ["Ge", 0.875, 0.375, 0.2987], ["Ge", 0.625, 0.625, 0.2987], ["Ge", 0.875, 0.875, 0.2987], ["Ge", 0.0, 0.0, 0.256], ["Ge", 0.25, 0.25, 0.256], ["Ge", 0.0, 0.5, 0.256], ["Ge", 0.25, 0.75, 0.256], ["Ge", 0.5, 0.0, 0.256], ["Ge", 0.75, 0.25, 0.256], ["Ge", 0.5, 0.5, 0.256], ["Ge", 0.75, 0.75, 0.256], ["Ge", 0.125, 0.375, 0.2134], ["Ge", 0.375, 0.125, 0.2134], ["Ge", 0.125, 0.875, 0.2134], ["Ge", 0.375, 0.625, 0.2134], ["Ge", 0.625, 0.375, 0.2134], ["Ge", 0.875, 0.125, 0.2134], ["Ge", 0.625, 0.875, 0.2134], ["Ge", 0.875, 0.625, 0.2134], ["Ge", 0.0, 0.25, 0.1707], ["Ge", 0.25, 0.0, 0.1707], ["Ge", 0.0, 0.75, 0.1707], ["Ge", 0.25, 0.5, 0.1707], ["Ge", 0.5, 0.25, 0.1707], ["Ge", 0.75, 0.0, 0.1707], ["Ge", 0.5, 0.75, 0.1707], ["Ge", 0.75, 0.5, 0.1707], ["Ge", 0.125, 0.125, 0.128], ["Ge", 0.375, 0.375, 0.128], ["Ge", 0.125, 0.625, 0.128], ["Ge", 0.375, 0.875, 0.128], ["Ge", 0.625, 0.125, 0.128], ["Ge", 0.875, 0.375, 0.128], ["Ge", 0.625, 0.625, 0.128], ["Ge", 0.875, 0.875, 0.128], ["Ge", 0.0077, 0.9942, 0.0844], ["Ge", 0.2501, 0.2477, 0.0846], ["Ge", 0.007, 0.4976, 0.0834], ["Ge", 0.2569, 0.7427, 0.0852], ["Ge", 0.5071, 0.9965, 0.0862], ["Ge", 0.7503, 0.2495, 0.085], ["Ge", 0.4978, 0.5019, 0.0832], ["Ge", 0.7507, 0.7485, 0.0857], ["Ge", 0.1329, 0.3705, 0.0372], ["Ge", 0.3783, 0.1181, 0.0452], ["Ge", 0.1346, 0.8657, 0.0405], ["Ge", 0.3504, 0.6002, 0.0392], ["Ge", 0.6274, 0.3733, 0.04], ["Ge", 0.8783, 0.1218, 0.0448], ["Ge", 0.6242, 0.8679, 0.0419], ["Ge", 0.8729, 0.6198, 0.0433], ["Ge", 0.9779, 0.2616, 0.0012], ["Ge", 0.2845, 0.9748, 0.0008], ["Ge", 0.9863, 0.7517, 0.0008], ["Ge", 0.264, 0.4147, 0.978], ["Ge", 0.486, 0.2513, 0.0012], ["Ge", 0.7772, 0.9776, 0.0035], ["Ge", 0.4767, 0.7482, 0.0061], ["Ge", 0.7667, 0.4871, 0.9971], ["O", 0.7507, 0.5443, 0.948], ["O", 0.8507, 0.4218, 0.64], ["In", 0.2602, 0.4749, 0.5971], ["In", 0.9776, 0.1196, 0.7581], ["O", 0.9115, 0.7177, 0.7789], ["Mg", 0.5421, 0.4284, 0.7467], ["O", 0.6098, 0.4507, 0.6131], ["Mg", 0.4656, 0.836, 0.923], ["O", 0.2614, 0.5409, 0.9483], ["O", 0.6387, 0.6299, 0.6837], ["O", 0.3789, 0.3481, 0.4402], ["O", 0.4939, 0.4997, 0.4789], ["Mg", 0.1119, 0.8762, 0.5501], ["Mg", 0.4757, 0.1914, 0.8104], ["O", 0.1206, 0.5782, 0.6237], ["O", 0.9941, 0.4564, 0.909], ["O", 0.1093, 0.1442, 0.4471], ["Mg", 0.1689, 0.9689, 0.9089], ["In", 0.7536, 0.5668, 0.5904], ["In", 0.2618, 0.7439, 0.8537], ["O", 0.9324, 0.6337, 0.8546], ["Mg", 0.9605, 0.8066, 0.8488], ["Mg", 0.5131, 0.6077, 0.8456], ["Mg", 0.7721, 0.9992, 0.4958], ["O", 0.8842, 0.4234, 0.8057], ["O", 0.1777, 0.0398, 0.5438], ["O", 0.6877, 0.5013, 0.5358], ["Mg", 0.8716, 0.3211, 0.9244], ["O", 0.3191, 0.888, 0.8867], ["O", 0.7906, 0.6513, 0.4777], ["O", 0.4744, 0.985, 0.4714], ["Mg", 0.1259, 0.6401, 0.4946], ["O", 0.0082, 0.9234, 0.8911], ["Mg", 0.6041, 0.6199, 0.5009], ["O", 0.809, 0.9356, 0.8343], ["In", 0.0361, 0.4751, 0.8447], ["O", 0.1107, 0.4168, 0.6924], ["Mg", 0.004, 0.081, 0.8612], ["Mg", 0.9308, 0.7592, 0.7195], ["Mg", 0.2874, 0.4194, 0.6995], ["In", 0.323, 0.9074, 0.6078], ["Mg", 0.29, 0.4496, 0.8908], ["O", 0.1751, 0.5381, 0.5402], ["Mg", 0.5013, 0.8316, 0.7976], ["O", 0.6764, 0.5393, 0.7611], ["O", 0.0356, 0.8154, 0.6731], ["O", 0.0697, 0.6854, 0.4401], ["O", 0.1843, 0.3571, 0.8515], ["O", 0.0504, 0.2627, 0.5486], ["O", 0.4944, 0.7399, 0.5276], ["Mg", 0.8722, 0.8938, 0.9272], ["O", 0.1178, 0.5025, 0.7859], ["Mg", 0.6913, 0.0633, 0.821], ["O", 0.4128, 0.3857, 0.99], ["Mg", 0.9854, 0.5261, 0.6582], ["O", 0.6566, 0.3793, 0.701], ["O", 0.8999, 0.6581, 0.6122], ["O", 0.2513, 0.2974, 0.6085], ["O", 0.0048, 0.693, 0.9515], ["O", 0.7743, 0.9608, 0.6258], ["Mg", 0.0312, 0.2644, 0.6804], ["O", 0.9292, 0.2347, 0.8728], ["Mg", 0.0312, 0.6177, 0.5714], ["O", 0.3913, 0.162, 0.8646], ["O", 0.1923, 0.692, 0.7327], ["O", 0.4927, 0.9526, 0.5997], ["O", 0.5391, 0.7424, 0.8792], ["Mg", 0.2592, 0.1563, 0.7394], ["In", 0.9115, 0.8332, 0.6249], ["Mg", 0.3197, 0.1676, 0.921], ["Mg", 0.0918, 0.2773, 0.9047], ["O", 0.9908, 0.1925, 0.6267], ["O", 0.8677, 0.3705, 0.9852], ["O", 0.3899, 0.8681, 0.9815], ["O", 0.2458, 0.0571, 0.6359], ["Mg", 0.3904, 0.8936, 0.7119], ["In", 0.5219, 0.5997, 0.6384], ["O", 0.2098, 0.3202, 0.4862], ["O", 0.9272, 0.4786, 0.5544], ["O", 0.3729, 0.8527, 0.4228], ["In", 0.6342, 0.1219, 0.923], ["O", 0.6257, 0.702, 0.5999], ["O", 0.889, 0.872, 0.9866], ["O", 0.5275, 0.2025, 0.6363], ["O", 0.0043, 0.4981, 0.4759], ["In", 0.6372, 0.7137, 0.7385], ["Mg", 0.2674, 0.4062, 0.7964], ["O", 0.1883, 0.5929, 0.874], ["O", 0.5246, 0.0012, 0.8107], ["O", 0.0244, 0.7403, 0.5279], ["O", 0.01, 0.9518, 0.4742], ["Mg", 0.9358, 0.7831, 0.4793], ["O", 0.765, 0.8439, 0.7207], ["Mg", 0.083, 0.6713, 0.78], ["In", 0.694, 0.9686, 0.6812], ["Mg", 0.5794, 0.8387, 0.5655], ["Mg", 0.0836, 0.402, 0.5166], ["Mg", 0.8359, 0.4957, 0.5002], ["O", 0.5761, 0.9702, 0.8962], ["O", 0.1044, 0.1342, 0.7096], ["Mg", 0.3425, 0.6659, 0.5383], ["O", 0.6974, 0.2917, 0.9197], ["O", 0.6652, 0.7655, 0.8007], ["O", 0.293, 0.8366, 0.6658], ["In", 0.7484, 0.2616, 0.7414], ["O", 0.5212, 0.9951, 0.6992], ["O", 0.7618, 0.2199, 0.5901], ["O", 0.9186, 0.5788, 0.7093], ["Mg", 0.3518, 0.2014, 0.641], ["O", 0.6737, 0.5378, 0.8599], ["In", 0.5986, 0.3732, 0.8756], ["Mg", 0.5478, 0.1019, 0.5014], ["O", 0.7635, 0.0238, 0.9523], ["O", 0.6456, 0.9916, 0.5382], ["O", 0.5788, 0.7157, 0.4511], ["Mg", 0.8238, 0.2767, 0.8303], ["Mg", 0.8763, 0.0715, 0.591], ["O", 0.8117, 0.1484, 0.7865], ["Mg", 0.3553, 0.4109, 0.4996], ["O", 0.9991, 0.2192, 0.9518], ["O", 0.1238, 0.803, 0.8173], ["In", 0.0477, 0.1158, 0.5073], ["O", 0.9807, 0.934, 0.7499], ["O", 0.3125, 0.2379, 0.7874], ["Mg", 0.7462, 0.2316, 0.5229], ["Mg", 0.5546, 0.4073, 0.5577], ["O", 0.4642, 0.7708, 0.7421], ["In", 0.1447, 0.9645, 0.6864], ["Mg", 0.004, 0.4475, 0.7432], ["In", 0.793, 0.5896, 0.811], ["Mg", 0.4395, 0.0014, 0.8624], ["Mg", 0.879, 0.6128, 0.9122], ["O", 0.3985, 0.4871, 0.5546], ["O", 0.2795, 0.715, 0.4785], ["O", 0.7144, 0.1524, 0.6904], ["O", 0.7839, 0.7634, 0.904], ["In", 0.9226, 0.3285, 0.5899], ["O", 0.3504, 0.2485, 0.6974], ["O", 0.1596, 0.1253, 0.8863], ["O", 0.0932, 0.0909, 0.8065], ["In", 0.1985, 0.6794, 0.6704], ["O", 0.8055, 0.3349, 0.4776], ["Mg", 0.3458, 0.6492, 0.757], ["O", 0.0027, 0.9486, 0.5901], ["In", 0.1433, 0.1512, 0.5921], ["O", 0.5648, 0.2355, 0.5397], ["O", 0.2454, 0.0392, 0.9554], ["O", 0.2595, 0.977, 0.739], ["O", 0.3907, 0.6952, 0.8129], ["O", 0.6888, 0.1397, 0.4698], ["In", 0.5222, 0.1767, 0.7038], ["O", 0.4405, 0.454, 0.8615], ["O", 0.3741, 0.4786, 0.7497], ["O", 0.2455, 0.3198, 0.9342], ["In", 0.5938, 0.1022, 0.5872], ["Mg", 0.2282, 0.1883, 0.837], ["O", 0.4824, 0.1755, 0.9537], ["O", 0.5394, 0.7149, 0.9595], ["Mg", 0.6471, 0.6592, 0.9193], ["Mg", 0.6809, 0.8389, 0.8637], ["O", 0.2497, 0.7833, 0.5718], ["O", 0.5634, 0.2543, 0.7601], ["O", 0.6466, 0.2281, 0.8393], ["Mg", 0.7574, 0.5199, 0.7029], ["O", 0.7953, 0.8707, 0.4598], ["Mg", 0.8258, 0.8702, 0.7793], ["Mg", 0.4488, 0.8086, 0.4762], ["O", 0.3478, 0.5448, 0.6539], ["Mg", 0.1115, 0.5818, 0.9271], ["In", 0.691, 0.3079, 0.6437], ["O", 0.927, 0.2891, 0.7291], ["Mg", 0.1349, 0.9363, 0.7805], ["O", 0.8722, 0.1037, 0.5292]]}, "definitions": "The barrier for holes is the channel's valence edge less the insulator's, and that for electrons is the insulator's conduction edge less the channel's. By our own rule, the glass's valence edge passes over one filled level for every 20 anions, which in oxides usually puts it 0.2 to 0.7 eV under the highest, and with nitrogen can put it further. Its conduction edge passes over up to as many empty levels that are spread over fewer than ten atoms.", "run_times": ["r²SCAN and HSE06 on the channel's crystal in our DFT code (8 atoms): 44 s on 16 vCPUs (Intel Xeon).", "melt, quench and vibrations of the glass with PET-MAD, 6 runs (129 atoms): 2,327 to 3,607 s each on 4 vCPUs (AMD EPYC).", "r²SCAN relaxation of the glass in our DFT code, 6 runs (129 atoms): 152 to 751 s each on 16 vCPUs (Intel Xeon).", "levels of the glass in our DFT code, once with HSE06 and twice with dielectric-dependent PBE0, 6 runs (129 atoms): 602 to 876 s each on 16 vCPUs (Intel Xeon).", "melt and quench of the insulator on the channel with PET-MAD, 10 runs (261 atoms): 727 to 1,383 s each on 16 vCPUs (AMD EPYC, Intel Xeon).", "r²SCAN relaxation of the stack in our DFT code, 10 runs (261 atoms): 333 to 827 s each on 16 vCPUs (Intel Xeon)."]}